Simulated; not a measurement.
{"formula": "Ag2SnTeS2", "space_group": "Imm2", "property": "point defect", "of": {"defect": "Sb on Sn's site"}, "method": {"name": "r²SCAN+rVV10 supercell at one k-point, searched from several starting structures in PBEsol, corrected for its size, and set against HSE06's band edges", "program": "VASP 6.6.1, with our DFT code for the band edges and the permittivity, and pydefect 0.10.1 for the correction", "known_error": "Twenty donors' levels were 0.15 eV from measured ones on average, but the seven deeper than 0.1 eV were 0.4 off and the worst 1.4; formation energies were 0.5 eV off for Schottky and Frenkel pairs, nearly all in halides, and a like calculation of neutral oxygen vacancies was 0.8 eV off."}, "notes": ["Charges from +1 to −1 were calculated, in a supercell of 48 atoms whose images lie 10.5 Å apart. There, at one mean-value k-point, away from Γ, VASP relaxed eleven defect structures with PBEsol, and then, with r²SCAN+rVV10, the best at each charge that the defect held. A relaxation stops, often at its first step in the second functional, once it is predicted to gain under 4 meV more in the first or 8 meV in the second, and that gain is counted. One that runs out of steps may have up to 50 meV left. The size correction (after Kumagai and Oba) uses a static permittivity of 10.4 to 12.3 by axis, from our DFT code's perturbation theory with r²SCAN. That functional gives this crystal a direct gap of only 0.37 eV, so the permittivity is a rough one, from a coarse k-mesh that avoids the points of high symmetry.", "The remaining notes are on the crystal's structure and ground state.", "r²SCAN+rVV10 puts Cu's and Ag's filled d levels too high, so such a compound's gap is typically 0.6 to 1.1 eV too narrow, and can close."], "caution": "Some of these results are doubtful; see the notes after them.", "values": {"host_band_gap_eV": 0.94, "stable_charges": [1, 0, -1], "transition_levels": [{"charges": "+1/0", "above_valence_band_eV": 0.42, "below_conduction_band_eV": 0.51}, {"charges": "0/-1", "above_valence_band_eV": 0.86, "below_conduction_band_eV": 0.07}], "formation_energy_with_fermi_level_at_valence_band_top_eV": {"+1": 0.17, "0": 0.59, "-1": 1.46}, "formation_energy_with_fermi_level_in_mid_gap_eV": 0.59, "growth_for_these_energies": {"favours_the_defect": "most", "chemical_potentials_from_elements_at_0_K_eV": {"Sb": -0.33, "Sn": -0.98}, "in_equilibrium_with": ["the phases into which the crystal would decompose, in its place", "elemental Te", "solid Ag₂Te from the Materials Project", "solid SnS₂ from the Materials Project", "solid AgSbS₂ from the Materials Project"]}, "unpaired_electrons": {"+1": 0, "0": 1, "-1": 0}, "capture_of_a_carrier": {"charge_before": 1, "captures": "electron", "zero_phonon_line_eV": 0.51, "relaxation_energy_eV": 0.23, "mean_phonon_energy_meV": 24, "huang_rhys_factor": 9.6, "classical_barrier_to_nonradiative_capture_eV": 0.09, "emission_peak_if_radiative_eV": 0.28, "emission_width_at_300_K_eV": 0.27}}, "structure": {"cell": {"a": 4.295, "b": 12.346, "c": 6.053}, "sites": [["Ag", "4d", 0, 0.3155, 0], ["Sn", "2a", 0, 0, 0.0825], ["Te", "2b", 0, 0.5, 0.284], ["S", "4d", 0, 0.1661, 0.286]], "relaxed_in": "r²SCAN+rVV10", "starting_structure": "a calculated one, made by putting other elements into a structure from the Materials Project or the Crystallography Open Database and relaxing it with the learned potential PET-OMat"}, "ground_state": {"method": "r²SCAN+rVV10", "program": "our DFT code", "energy_above_hull_meV_per_atom": 67, "magnetic_order": "none"}, "notes_on_the_results": {"notes": ["Aligned by the mean electrostatic potential, HSE06's valence-band top lies 0.42 eV below r²SCAN+rVV10's, and its conduction-band bottom 0.20 eV above r²SCAN+rVV10's, whose gap is 0.33 eV with the supercell's settings. These values leave out spin–orbit coupling, which hardly changes the ground state's gap. Unless it is said below, a deep level stays put while those edges move, so its depth changes by that edge's shift.", "At a charge of +1, it has 2 S at 2.38 Å and 2 Te at 2.82 Å, where Sn had 2 S at 2.39 Å and 2 Te at 2.81 Å. At a charge of 0, with one unpaired electron and 77% of the atoms' spin on two Te, one Sb and two S, it has 2 S at 2.44 Å and 2 Te at 2.92 Å, where Sn had 2 S at 2.39 Å and 2 Te at 2.81 Å. At a charge of −1, it has 2 S at 2.49 Å and 2 Te at 3.02 to 3.14 Å, where Sn had 2 S at 2.39 Å and 2 Te at 2.81 Å.", "These energies put the crystal 67 meV per atom above its competing phases of other formulas, so it is taken as level with them, which narrows the chemical potentials' range or fixes them.", "At a charge of +1 the defect can capture an electron from the conduction-band bottom, which frees 0.51 eV. The atoms then move, by 2.3 amu^½ Å in mass-weighted distance, and give 0.23 eV to phonons, so the emission peaks at 0.28 eV. Of that relaxation, 0.06 eV is the correction for the cell's size, mostly for the ions' polarisation beyond it. The motion and its forces are only those within the cell. By the forces that set off that motion, the phonons' mean energy is 24 meV, and so the Huang–Rhys factor is 9.6. That makes the band 0.18 eV wide at half its height in the cold, and 0.27 eV at 300 K. The two states' parabolas cross 0.09 eV up, which is the classical barrier to capture without light. Any error in HSE06's gap passes into these energies. Stiff modes rule the phonons' mean energy, so the Huang–Rhys factor is a lower bound. In our tests in GaN, this method's emission peaks were 0.15 to 0.9 eV too low.", "Not every starting structure settled in the search for a distortion that traps an electron at a charge of +1, so a lower state at a charge of 0 may have been missed.", "No growth is in equilibrium with so unstable a crystal. Its own atoms' chemical potentials are on average 0.07 eV higher than those that are used, and one element's may be many times that, which would shift the formation energies, but not the levels.", "The level (0/−1) lies inside r²SCAN's own conduction band, and would leave the gap if it moved with that edge to HSE06's. The level (0/−1) lies so near the conduction-band bottom that the charge −1 may not be stable. Only the nearest neighbours are listed, so longer bonds may be left out."]}, "run_times": {"this_property": ["Our DFT code, r²SCAN single point, 2 runs (6 atoms): 9 s (72 k-points) and 19 s (243 k-points) on 4 vCPUs.", "Our DFT code, r²SCAN single point with band energies, 5 runs (6 atoms, 135 k-points): from 8 s (bands at 8 k-points) to 14 s (bands at 5 k-points) on 4 vCPUs, summing to 51 s.", "Our DFT code, HSE06 single point with band energies (6 atoms, 135 k-points, bands at 4 k-points): 50 s on 16 vCPUs (AMD EPYC).", "Our DFT code, HSE06 single point (6 atoms, 135 k-points): 38 s on 16 vCPUs (AMD EPYC).", "Our DFT code, r²SCAN DFPT permittivity and Born charges with their ground state (6 atoms, 48 k-points): 2.9 min on 4 vCPUs (Intel Xeon 6975P-C).", "Our DFT code, r²SCAN DFPT Γ-point phonons with their ground state (6 atoms, 48 k-points): 12 min on 4 vCPUs (Intel Xeon Platinum 8488C).", "pydefect, finite-size charge corrections, 11 runs: 2 s each on 4 vCPUs (Intel Xeon), summing to 22 s.", "Its runs, timed or not, include those on the perfect crystal, and any on an element, but not those behind its hull of competing phases."]}}